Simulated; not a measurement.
{"formula": "Li5Mn2CrO8", "space_group": "C2/m", "property": "refractive index and optical absorption", "method": {"name": "r²SCAN+U by independent particles, moved to HSE06's gap, without excitons, local fields, phonons or spin–orbit coupling", "program": "dft", "known_error": "We have no test on magnets, and in our tests on 54 other crystals with direct gaps over 1.2 eV, it missed the refractive index measured below the gap by 3% on average."}, "notes": ["The onsets share the error of HSE06's gap. In our tests on 44 magnetic insulators of 3d metals, HSE06 missed the measured gap, mostly an edge of absorption, by 0.7 eV on average, and was usually too wide.", "The remaining notes are on the crystal's structure and ground state.", "In our tests on oxides, the gap in r²SCAN with a U missed measured ones by 0.5 eV on average, and was about as often too wide as too narrow.", "r²SCAN+U can choose the wrong magnetic order, or give one to a crystal that really has none."], "caution": "Some of these results are doubtful; see the notes after them.", "structure": {"cell": {"a": 9.899, "b": 5.702, "c": 5.789, "beta": 125.3}, "sites": [["Li", "2a", 0, 0, 0], ["Li", "2b", 0, 0.5, 0], ["Li", "2c", 0, 0, 0.5], ["Li", "4e", 0.25, 0.25, 0], ["Mn", "4f", 0.25, 0.25, 0.5], ["Cr", "2d", 0, 0.5, 0.5], ["O", "4i", 0.2498, 0, 0.7217], ["O", "4i", 0.2532, 0, 0.2758], ["O", "8j", 0.0158, 0.2573, 0.2743]], "relaxed_in": "r²SCAN+U (U = 1.7 eV on Mn and 1 eV on Cr)", "starting_structure": "a calculated one from the Alexandria database"}, "values": {"refractive_index_at_long_wavelengths": 2.17, "electronic_permittivity": 4.73, "refractive_index_at_589_nm": 2.27, "refractive_index_at_589_nm_by_polarisation": {"at 22° from c": 2.12, "along b": 2.31, "at 13° from a": 2.38}, "birefringence_at_long_wavelengths": 0.216, "birefringence_at_589_nm": 0.26, "abbe_number": null, "onset_of_direct_absorption_at_1_per_μm_eV": 3.12, "onset_above_band_gap_eV": 0.72, "onset_of_direct_absorption_at_10_per_μm_eV": 3.94, "direct_absorption_at_589_nm_per_μm": 0, "efficiency_of_an_ideal_solar_cell_0.5_μm_thick_by_direct_absorption_percent": 6.5}, "ground_state": {"method": "r²SCAN+U", "program": "dft", "energy_above_hull_meV_per_atom": 49, "magnetic_order": "antiferromagnetic"}, "notes_on_the_results": {"notes": ["Every transition is moved up by 1.41 eV, which makes the least direct gap 2.40 eV, as in HSE06. That is also its band gap. The calculated cell, of 32 atoms, is nearly 4 copies of a smaller one, whose bands it folds together, so the least direct gap here may be an indirect gap of that smaller cell.", "The transition across r²SCAN+U's least direct gap is forbidden or nearly so: its Kane energy 2|p|²/m is under 0.01 eV. No transition at that point up to 3.0 eV higher has a mean Kane energy of 1 eV.", "Direct absorption that is under 1 per μm, but can still matter in a thick piece, begins at the least direct gap of 2.40 eV.", "Some polarisation reaches 1 per μm at 2.44 eV, but from 2.64 to 3.02 eV none does, and only at 3.15 eV do they all. The first polarisation lies along b and the last at 61° from a, 90° apart. In between, the strongest absorption falls back to 0.26 per μm, at 2.97 eV.", "Up to 9 eV, the mean ε₂, smoothed by 0.1 eV, has peaks of 0.62 at 3.3 eV, 3.3 at 4.1 eV, 6.8 at 6.0 eV and 5.4 at 7.9 eV.", "The mean index rises by 0.0802 from 656 to 486 nm, for an Abbe number of 15.9, which doesn't count, since the crystal absorbs at or near those wavelengths.", "Sunlight (AM1.5G) offers 7.5 mA/cm² above the band gap of 2.40 eV, of which a film 500 nm thick on a mirror, with no reflection at its front, absorbs 3.4. With only the radiative loss of a perfect absorber with that gap, a film's efficiency would be 6.5%. That is as uncertain as the absorption near the edge.", "The shift exceeds the gap that it corrects, so the strength of the absorption near the edge is uncertain. Where that absorption is strong, the index is uncertain too, even at long wavelengths. In a magnet one shift for all transitions is crude, and those within an ion's own shell, which colour many such crystals, are missing. Its magnetic order, with its orbitals, has less symmetry than the given structure, and so adds to any difference between polarisations. Domains, or warmth, would average that part out.", "A weaker band lies below the main absorption, and the onset at 1 per μm may be either's.", "The remaining notes are on the crystal's structure and ground state.", "In its magnetic order, a distortion shifts atoms by up to 0.01 Å, which is averaged out in the structure that is given."]}, "run_times": {"this_property": ["HSE06 single point with band energies (32 atoms, 36 k-points, bands at 7 k-points, spin-polarised): 70 s on 16 vCPUs (Intel Xeon).", "r²SCAN+U single point with independent-particle optics (32 atoms, 150 k-points, 75-point k-mesh for the optics, 208 bands, k·p interpolation between the k-points, spin-polarised): 78 s on 16 vCPUs (Intel Xeon).", "r²SCAN+U single point with independent-particle optics (32 atoms, 150 k-points, 1 k-point for the optics, 68 empty bands, spin-polarised): 2.6 min on 16 vCPUs (Intel Xeon).", "Together these used 81 vCPU-minutes."]}}